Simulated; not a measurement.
{"formula": "Rb2TlAsF6", "space_group": "R3", "property": "Bader charges", "method": {"name": "r²SCAN, with Bader's analysis of the density", "program": "our DFT code", "known_error": "In our tests on over 100 crystals, our DFT code's and VASP's mean charges of an element differed by 0.01 e in the median, and by about 0.3 e at most, in perchlorates, where our DFT code's match a calculation with all the electrons."}, "notes": ["Sites are numbered by element in the order of the structure's list, and are given only where an element's atoms differ by 0.05 e or more.", "A Bader charge is not an oxidation state: in a salt it's usually smaller, and in an alloy it also counts how the atoms share the space.", "Our own script averages the atoms' charges, and gives any maximum of the density on a bond between two like atoms of a non-metal or metalloid to those atoms.", "The values leave out spin–orbit coupling.", "The remaining notes are on the crystal's structure and ground state.", "Without spin–orbit coupling, the gap in r²SCAN of a halide of Tl or Pb is typically about 10% too narrow.", "With spin–orbit coupling a gap in r²SCAN is usually too narrow, so it needn't be nearer the real one than the gap without."], "values": {"mean_charges_e": {"Rb": 0.91, "Tl": 0.83, "As": 2.05, "F": -0.78}, "charges_of_unlike_sites_e": {"F1": -0.81, "F2": -0.75}, "mean_basin_volumes_Å3": {"Rb": 27.6, "Tl": 30.3, "As": 13.4, "F": 16.5}}, "structure": {"cell": {"a": 6.772, "c": 14.969}, "sites": [["Rb", "3a", 0, 0, 0], ["Rb", "3a", 0, 0, 0.4942], ["Tl", "3a", 0, 0, 0.2506], ["As", "3a", 0, 0, 0.7452], ["F", "9b", 0.023, 0.4149, 0.0194], ["F", "9b", 0.0438, 0.8116, 0.8193]], "relaxed_in": "r²SCAN", "starting_structure": "a calculated one from the Open Quantum Materials Database"}, "ground_state": {"method": "r²SCAN", "program": "our DFT code", "energy_above_hull_meV_per_atom": 59, "magnetic_order": "none"}, "run_times": {"this_property": ["Our DFT code, r²SCAN single point with Bader charges (10 atoms, 6×6×6 k-mesh): 31 s on 4 vCPUs (Intel Xeon)."]}}